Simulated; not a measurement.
{"formula": "Ce(IO3)3", "space_group": "P2_1/c", "property": "orbital make-up of the electronic states", "method": {"name": "r²SCAN, with Löwdin's projections of the states", "program": "our DFT code", "known_error": "In our tests on 61 crystals, our DFT code and VASP agreed within 0.05 eV on a centre and 1 point on a share nine times in ten, but another choice of orbitals often changes a share by 10 to 60% of itself, and typically moves a centre by 0.1 eV, or by 0.3 for an early metal's d and 0.7 for a metal's p."}, "notes": ["Our DFT code projects the states on free atoms' orbitals, made orthogonal by Löwdin's method, and our own script averages over energy, so counts and shares are approximate.", "A shell's centre is the mean energy of the middle 80% of its filled states, over all its element's atoms, and its marks are the means around their 10% and 90% points. Its count includes its share of the bonds, so a formally empty shell has one too.", "What a shell has below the lowest energy that is counted, as in the 2s bands of N, O and F, is left out, so its count can be short.", "Energies are from the valence-band top, and states are counted down to −12 eV. A shell may have gaps between its marks, so its centre is a mean and needn't be a level. Weight in a distant band can pull a mark far out, and the centre too.", "The shares of the highest filled and the lowest empty state are means over any states that are degenerate with them. Those within 0.3 eV can differ, since a flatter band nearby can outweigh that state.", "The rest of the states lies in shells that aren't named, such as most elements' outer s, or in no orbital, as between the atoms. Most metals' empty p shells aren't projected on, so their neighbours' counts and shares take in part of that weight.", "The d shell of Ce is wide enough to take in part of the neighbours' states, so its weight in the filled states can be too high.", "These states are calculated without spin–orbit coupling, which would split Ce 4f and I 5p.", "The remaining notes are on the crystal's structure and ground state.", "r²SCAN leaves the 4f electron of trivalent Ce at the Fermi level, which can make an insulator a metal. A partly filled 4f shell has several states in r²SCAN, and a calculation can end in one that is up to 0.1 eV per atom above the lowest.", "r²SCAN can choose the wrong magnetic order, or give one to a crystal that really has none."], "caution": "The crystal's structure or ground state is in some doubt; see the notes after the results.", "structure": {"cell": {"a": 8.904, "b": 5.999, "c": 16.895, "beta": 114.64}, "sites": [["Ce", "4e", 0.1388, 0.2341, 0.0993], ["I", "4e", 0.0703, 0.1871, 0.35], ["I", "4e", 0.3601, 0.6387, 0.5226], ["I", "4e", 0.415, 0.5929, 0.8008], ["O", "4e", 0.0613, 0.0488, 0.704], ["O", "4e", 0.0938, 0.0914, 0.4571], ["O", "4e", 0.0939, 0.6097, 0.6703], ["O", "4e", 0.136, 0.6002, 0.4908], ["O", "4e", 0.3321, 0.5912, 0.8822], ["O", "4e", 0.3419, 0.1802, 0.2549], ["O", "4e", 0.3595, 0.0854, 0.9476], ["O", "4e", 0.3724, 0.4968, 0.1331], ["O", "4e", 0.4042, 0.0273, 0.1197]], "relaxed_in": "r²SCAN", "starting_structure": "a measured one from the Crystallography Open Database"}, "values": {"filled_shells": {"Ce 5d": {"electrons_per_atom": 1.0, "centre_eV": -5.88, "lower_mark_eV": -8.5, "upper_mark_eV": -3.9}, "Ce 4f": {"electrons_per_atom": 1.2, "centre_eV": -0.33, "lower_mark_eV": -4.2, "upper_mark_eV": 0.0}, "I 5p": {"electrons_per_atom": 2.1, "centre_eV": -7.78, "lower_mark_eV": -8.8, "upper_mark_eV": -5.0}, "O 2p": {"electrons_per_atom": 4.8, "centre_eV": -5.02, "lower_mark_eV": -8.1, "upper_mark_eV": -3.5}}, "shares_within_0.3_eV_of_the_valence_band_top_percent": {"Ce 4f": 98, "O 2p": 1}, "shares_within_0.3_eV_of_the_conduction_band_bottom_percent": {"Ce 4f": 68, "I 5p": 17, "O 2p": 8, "Ce 5d": 2, "the rest": 5}, "shares_of_the_highest_filled_state_percent": {"Ce 4f": 98, "O 2p": 1}, "shares_of_the_lowest_empty_state_percent": {"Ce 4f": 45, "I 5p": 31, "O 2p": 12, "Ce 5d": 3, "the rest": 8}, "other_spins_edge_below_the_valence_band_top_eV": 3.01, "other_spins_edge_above_the_conduction_band_bottom_eV": 0.11, "top_and_bottom_have_opposite_spins": false}, "ground_state": {"method": "r²SCAN", "program": "our DFT code", "energy_above_hull_meV_per_atom": 19, "magnetic_order": "ferromagnetic", "kind_of_order_is_decided_in_this_method": false}, "notes_on_the_results": {"notes": ["The remaining notes are on the crystal's structure and ground state.", "The magnetic order is undecided, since the lowest states are too close to rank with confidence.", "Beside the open 4f shell of trivalent Ce, the gap in r²SCAN usually opens at the 4f levels, and one of this size was typically a third of HSE06's in our tests."]}, "run_times": {"this_property": ["Our DFT code, r²SCAN single point with density of states, with its SCF unconverged (52 atoms, 60 k-points, 280-point k-mesh for the density of states, spin-polarised): 8.3 min on 16 vCPUs (AMD EPYC).", "Our DFT code, r²SCAN single point with density of states (52 atoms, 60 k-points, 280-point k-mesh for the density of states, spin-polarised): 17 min on 32 vCPUs (Intel Xeon).", "Together these used 11 vCPU-hours."]}}